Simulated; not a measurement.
{"defect": "interstitial H", "place": "2.6 Å into the bixbyite In₂O₃ from interface 2, bixbyite In₂O₃(001) over amorphous Al₂O₃", "stack": "amorphous Al₂O₃ on bixbyite In₂O₃(001)", "series": ["interstitial H in a stack of amorphous Al₂O₃ on bixbyite In₂O₃(001), by its depth at interface 2, bixbyite In₂O₃(001) over amorphous Al₂O₃"], "model": "The clean cell has 230 atoms and is 10.2 × 10.2 Å in the plane. It repeats 15 Å of bixbyite In₂O₃ and 12 Å of amorphous Al₂O₃, with no vacuum. The periodic stack has 15 Å of bixbyite In₂O₃(001), at its own lattice, and 12 Å of amorphous Al₂O₃, with two abrupt interfaces and no hydrogen. The glass was melted and quenched between the crystal's faces, with springs to keep the crystal whole, on the learned potential NEP89, and then annealed on the learned potential PET-MAD, while a restraint kept the layers from polarising along the normal. This one was chosen from 8 that r²SCAN relaxed, by their energies, gaps, built-in fields and odd coordinations. r²SCAN aged it by keeping whichever of 140 local disturbances lowered it, and relaxed its atoms and its period. It is one model of many possible local structures. The disorder of so small a cell leaves a built-in field of about 0.5 V/nm in the film, in HSE06, which shifts its levels with depth.", "method": "Plane-wave PAW DFT in our DFT code, with waves that fade out about a cutoff of 510 eV and end at 561, the one k-point (¼, ¼, ¼) and 0.01 eV of Gaussian smearing. The meta-GGA r²SCAN and the screened hybrid HSE06 each relaxed all the atoms, at a fixed lattice. The learned potential PET-MAD, which knows no charge, relaxed 70 starts near this site and proposed 26 forms. Rough neutral single points, and then the relaxed states' orbitals, suggested which charges could be stable with the Fermi level between about 0.0 and 4.2 eV on HSE06's scale below. No charge past ±4 was tried, nor past ±2 in a cell that differs from the clean one only by an O atom or an added H. r²SCAN relaxed the likeliest forms, and some that were built by rule, with the charge +1, 0 or −1. In each charge that it held, it also relaxed any new form among the lowest two that another learned potential found from those forms and 32 or more distortions. That search had two rounds, whose starts and forms are counted together, repeats included. The second had more and other distortions, and handed up to twice as many forms to r²SCAN. HSE06 relaxed the lowest of them and further starts, with the charge +1, 0 or −1. Each charge's lowest state was then solved again, in every functional, with a free spin and a search for lower electronic states. A charge counts only if it stays at the defect. Its periodic images are removed by this study's own solution of Komsa and Pasquarello's model, with a Gaussian charge and a fitted dipole between layers of calculated permittivity, lined up at the far atoms. As a check, HSE06 relaxed each state again in a cell of twice the area, without that search. A layer's band edges are calculated apart, in the same functional on a k-mesh, and lined up by the potential at its inner atoms. They are the bulk material's, and lack a thin layer's confinement, though a monolayer's are those of the lone sheet. A crystal's have r²SCAN's shift from spin–orbit coupling, which nothing else has, and a glass's lie in the tails of its bands. No energy has vibrations or temperature.", "known_errors": "Against 10 measured levels of dangling bonds at Si and SiC under SiO₂, HSE06 was 0.58 eV off on average (28% of the gap). That failed our check, as it did no better between like cases than predicting no change. On Si its +1/0 levels were on average 0.31 eV too low (28%), and its 0/−1 levels 0.13 eV too high (12%). On SiC those of a C adatom over a second-layer C, which may not be the measured centre, were 2.01 eV too high (62%). Against 46 measured levels of main-group defects in bulk crystals, placed in the middle of such stacks' channels, HSE06 gave a value for 43, and was 0.13 eV off on average (7% of the gap). That missed our marks, but beat predicting no change between like cases. Against 24 measured levels of transition metals placed likewise, HSE06 was 0.18 eV off on average (13% of the gap). That passed our check. Against 9 measured levels in insulators, which are less surely assigned, HSE06 gave a value for 7, and was 0.54 eV off on average (8% of the insulator's calculated gap), mostly too low. That missed our marks, but beat predicting no change between like cases. Against 36 measured valence offsets at insulators, HSE06 was 0.73 eV off on average (36% of their size), mostly too low. That missed our marks, but beat predicting no change between like cases. HSE06's isotropic hyperfine couplings were a median of 22% from 9 measured ones. That missed our marks, but beat predicting no change between like cases. A 4×4 k-mesh moved r²SCAN's formation energies of seven defects by up to 0.03 eV (about 1%) in a stack on Si that is 12 Å wide, and a Si vacancy's by 0.18 eV (about 5%) in one of 11 Å. The search for forms had one round unless the method says two, and it can miss a lower one, above all in a glass. After one round, a harder search put some charge over 0.1 eV lower in r²SCAN in 18 of 70 random defects, by 0.55 eV on average (19% of those formation energies) and up to 1.3. After two, a third round did so in 8 of 50 others, by 0.47 eV on average (23% of those formation energies) and up to 1.0. A state with fewer than two unpaired electrons had our DFT code's light search for lower electronic states, and its standard one lowered none of 180 such states. In 139 defects, VASP's r²SCAN levels on the same structures differed by 0.02 eV on average (0.8% of the first layer's HSE06 gap).", "notes": ["A cell of twice the area moves HSE06's energy of charge −1 by +0.27 eV, so the values aren't converged to better than that.", "In charge −1 it lies 0.1 Å into the amorphous Al₂O₃ from interface 2, bixbyite In₂O₃(001) over amorphous Al₂O₃.", "In HSE06 the valence band of amorphous Al₂O₃ reaches into the gap of bixbyite In₂O₃, to 0.44 eV, so a level or a Fermi level under that lies in that band.", "At a level outside the gap of bixbyite In₂O₃, one of the two charges would in time give its carrier to those bands. It stays at the defect here, since this thin cell's gap is wider or its own atoms hold it."], "conventions": "Edges, levels and orbitals count from each functional's own valence edge of bixbyite In₂O₃, where that layer comes nearest to the defect. A formation energy has the Fermi level there, and exchanges atoms with H₂ molecules. Atoms keep their numbers in the clean stack. The near atoms' places count from the defect's centre, with z across the layers. Each is at its periodic image nearest that, so a bond may cross the cell's edge. An IAO charge is an atom's charge in our DFT code's intrinsic atomic orbitals. A distortion includes any shift of whole layers against each other, which so small a cell can exaggerate.", "band_edges_eV": {"HSE06": {"bixbyite In₂O₃": {"valence": 0.0, "conduction": 2.6}, "amorphous Al₂O₃": {"valence": 0.44, "conduction": 5.88}}, "HISS": {"bixbyite In₂O₃": {"valence": 0.0, "conduction": 3.55}, "amorphous Al₂O₃": {"valence": 0.37, "conduction": 6.88}}, "TASK": {"bixbyite In₂O₃": {"valence": 0.0, "conduction": 2.67}, "amorphous Al₂O₃": {"valence": 0.51, "conduction": 6.63}}, "r²SCAN": {"bixbyite In₂O₃": {"valence": 0.0, "conduction": 1.67}, "amorphous Al₂O₃": {"valence": 0.53, "conduction": 4.9}}, "G₀W₀ from HSE06, in the bulk crystal, on HSE06's scale, with no like correction to the defect's levels": {"known_error": "G₀W₀'s edges aren't shown to be better than the hybrids'. It has no vertex terms or vibrations, its gap of Si is 1.41 eV, or 26% over the 1.12 measured at room temperature, and a start from r²SCAN made seven crystals' gaps 6 to 15% narrower.", "bixbyite In₂O₃": {"valence": -0.86, "conduction": 2.54}}}, "lowest held charges as the Fermi level rises through the gap of bixbyite In₂O₃": {"HSE06": ["+1"], "HISS": ["+1"], "TASK": ["+1"], "r²SCAN": ["+1"]}, "charge_transition_levels": [{"charges": "+1/0", "eV": {"HSE06": 5.4, "HISS": 6.07, "TASK": 4.95, "r²SCAN": 4.49}, "against bixbyite In₂O₃": {"over the conduction edge": ["HSE06", "HISS", "TASK", "r²SCAN"]}, "in_HSE06": {"both_charges_can_be_the_lowest": false, "mass_weighted_distortion_angstrom_root_u": 7.6, "note": "The two charges differ in their bonds, so the distortion and any relaxation energy include that rebonding, which may have a barrier.", "from the edges of bixbyite In₂O₃, eV": {"over_valence": 5.4, "under_conduction": -2.8}, "from the edges of amorphous Al₂O₃, eV": {"over_valence": 4.96, "under_conduction": 0.47}, "at the fixed atoms of charge 0": {"relaxation_energy_eV": 5.01}, "eV in a cell of twice the area": 5.36}}, {"charges": "+1/−1", "eV": {"HSE06": 3.42, "HISS": 4.0, "TASK": 2.78, "r²SCAN": 2.63}, "against bixbyite In₂O₃": {"over the conduction edge": ["HSE06", "HISS", "TASK", "r²SCAN"]}, "in_HSE06": {"both_charges_can_be_the_lowest": true, "mass_weighted_distortion_angstrom_root_u": 18.1, "note": "The two charges differ in their bonds, so the distortion and any relaxation energy include that rebonding, which may have a barrier.", "from the edges of bixbyite In₂O₃, eV": {"over_valence": 3.42, "under_conduction": -0.82}, "from the edges of amorphous Al₂O₃, eV": {"over_valence": 2.98, "under_conduction": 2.46}, "eV in a cell of twice the area": 3.53}}, {"charges": "0/−1", "eV": {"HSE06": 1.44, "HISS": 1.92, "TASK": 0.6, "r²SCAN": 0.77}, "against bixbyite In₂O₃": {"in the gap": ["HSE06", "HISS", "TASK", "r²SCAN"]}, "in_HSE06": {"both_charges_can_be_the_lowest": false, "mass_weighted_distortion_angstrom_root_u": 14.6, "note": "The two charges differ in their bonds, so the distortion and any relaxation energy include that rebonding, which may have a barrier.", "from the edges of bixbyite In₂O₃, eV": {"over_valence": 1.44, "under_conduction": 1.16}, "from the edges of amorphous Al₂O₃, eV": {"over_valence": 1.0, "under_conduction": 4.44}, "at the fixed atoms of charge 0": {"vertical_level_eV": 3.42, "relaxation_energy_eV": 1.98}, "at the fixed atoms of charge −1": {"vertical_level_eV": 0.49}, "eV in a cell of twice the area": 1.71}}], "U = E(q+1) + E(q−1) − 2E(q), in eV, by q": {"0": {"HSE06": -3.97, "HISS": -4.15, "TASK": -4.36, "r²SCAN": -3.72}}, "charge_states": [{"charge": "+1", "formation_energy_eV": {"HSE06": -2.75, "HISS": -3.35, "r²SCAN": -2.0}, "in_HSE06": {"net_spin_moment_mu_B": 0, "atoms": [{"atom": "H231", "bonds_angstrom": {"O90": 0.984}, "iao_charge": 0.37}, {"atom": "In2", "bonds_angstrom": {"O185": 2.068, "O105": 2.087, "O93": 2.157, "O173": 2.16, "O211": 2.217}, "iao_charge": 1.28, "iao_charge_in_the_clean_stack": 1.26}, {"atom": "O90", "bonds_angstrom": {"H231": 0.984, "In9": 2.269, "In1": 2.324}, "bond_angles_degrees": [96.8, 99.1, 99.4], "iao_charge": -0.77, "iao_charge_in_the_clean_stack": -0.82}, {"atom": "Al128", "bonds_angstrom": {"O221": 1.749, "O213": 1.792, "O196": 1.806, "O228": 1.821}, "bond_angles_degrees": [94.9, 95.0, 101.2, 105.0, 126.9, 137.9], "iao_charge": 1.36, "iao_charge_in_the_clean_stack": 1.32}, {"atom": "O204", "bonds_angstrom": {"Al150": 1.798, "Al157": 1.898, "Al139": 2.006}, "bond_angles_degrees": [91.4, 97.2, 163.5], "iao_charge": -0.89, "iao_charge_in_the_clean_stack": -0.88}, {"atom": "Al133", "bonds_angstrom": {"O180": 1.869, "O217": 1.878, "O210": 1.925, "O221": 1.977, "O165": 1.987, "O230": 2.149}, "iao_charge": 1.32, "iao_charge_in_the_clean_stack": 1.32}, {"atom": "O196", "bonds_angstrom": {"Al158": 1.773, "Al128": 1.806, "Al150": 2.062}, "bond_angles_degrees": [98.3, 118.7, 143.0], "iao_charge": -0.89, "iao_charge_in_the_clean_stack": -0.88}], "new_bonds_angstrom": {"O90–H231": 0.98, "Al133–O230": 2.15, "Al139–O204": 2.01}, "broken_bonds_angstrom": {"In2–O90": 2.5, "Al128–O204": 2.75, "Al133–O196": 2.94}, "largest_move_of_a_host_atom_angstrom": {"within 5 Å": 0.24, "beyond": 0.53}, "included_correction_for_periodic_images_eV": 0.03, "near_atoms_angstrom": {"H231": [0.4, -1.49, 0.86], "O78": [-0.1, -0.34, 2.09], "O90": [0.1, -2.11, 0.16], "O94": [2.23, 0.19, -0.17], "In15": [1.25, 1.3, 1.4], "In3": [-1.23, 1.47, -1.43], "O220": [-0.05, 0.01, -2.41], "O107": [-2.38, 0.1, -0.39], "O95": [0.22, 2.41, -0.14], "In1": [1.41, -1.25, -1.55], "In13": [-1.82, -1.22, 1.18], "O61": [-0.23, 2.46, 2.58], "O64": [2.64, 0.1, 2.61], "O75": [-2.93, 0.23, 2.31], "In11": [3.46, -1.26, 1.04], "O173": [0.39, -2.8, -2.58], "O89": [-2.55, 2.85, -0.34], "O93": [-2.82, -2.62, -0.1], "In2": [-1.32, -3.43, -1.42], "O211": [-2.32, -1.98, -2.76], "In9": [1.37, -3.91, 0.72], "O105": [-0.22, -4.94, -0.49], "O185": [-2.7, -4.67, -2.32], "Al139": [-4.13, 0.87, -4.19], "O204": [-3.76, 0.56, -6.14], "Al157": [-4.66, -1.1, -6.3], "Al150": [-2.93, 0.31, -7.72], "O213": [3.45, 2.26, -7.27], "O228": [-4.19, 3.39, -6.47], "O165": [-2.17, 2.43, -8.01], "Al128": [-4.99, 2.39, -7.77], "O210": [-2.34, 0.67, -9.49], "O196": [-4.73, 0.8, -8.58], "O230": [-0.6, 2.59, -9.97], "Al133": [-2.75, 2.5, -9.91], "O221": [-4.34, 3.34, -9.09], "Al158": [4.7, -0.33, -9.74], "O217": [-2.36, 4.31, -10.27], "O180": [-3.52, 2.33, -11.61]}}, "change of HSE06's formation energy in a cell of twice the area, eV": 0.04, "higher_forms_without_the_electronic_search": {"r²SCAN": [{"eV_higher": 0.3, "net_spin_moment_mu_B": 0, "new_bonds_angstrom": {"O109–H231": 0.96, "Al124–O222": 1.96, "Al126–O179": 2.18, "Al132–O175": 2.08, "Al150–O212": 1.85, "Al153–O215": 2.02, "Al163–O215": 2.0}, "broken_bonds_angstrom": {"Al125–O215": 2.6, "Al133–O165": 3.09, "Al133–O217": 2.69, "Al149–O212": 2.93, "Al150–O196": 3.8, "Al150–O210": 3.1, "Al150–O222": 3.08}}, {"eV_higher": 0.34, "net_spin_moment_mu_B": 0, "new_bonds_angstrom": {"Al133–O230": 2.12, "Al139–O204": 2.0, "O220–H231": 0.98}, "broken_bonds_angstrom": {"Al128–O204": 2.82, "Al133–O196": 2.96}}, {"eV_higher": 0.4, "net_spin_moment_mu_B": 0, "new_bonds_angstrom": {"O107–H231": 0.98}, "broken_bonds_angstrom": {"In10–O107": 2.72}}, {"eV_higher": 0.49, "net_spin_moment_mu_B": 0, "new_bonds_angstrom": {"Al137–O220": 2.12, "Al152–O187": 2.02, "O211–H231": 0.98}, "broken_bonds_angstrom": {"Al154–O211": 2.72}}]}}, {"charge": "0", "formation_energy_eV": {"HSE06": 2.65, "HISS": 2.73, "r²SCAN": 2.49}, "in_HSE06": {"net_spin_moment_mu_B": 1, "atoms": [{"atom": "H231", "bonds_angstrom": {}, "iao_charge": 0.06}], "largest_move_of_a_host_atom_angstrom": {"within 5 Å": 0.07, "beyond": 0.02}, "hirshfeld_spins": {"H231": 0.43, "O94": 0.08, "O78": 0.07, "O90": 0.07}, "hyperfine_couplings_MHz": [{"atom": "H231", "isotope": "H-1", "isotropic": 1206.3, "principal_values": [1204.3, 1206.8, 1207.7]}, {"atom": "In3", "isotope": "In-115", "isotropic": -146.3, "principal_values": [-151.9, -151.4, -135.6]}, {"atom": "O94", "isotope": "O-17", "isotropic": -33.5, "principal_values": [-60.6, -20.0, -19.8]}, {"atom": "O90", "isotope": "O-17", "isotropic": -34.3, "principal_values": [-57.7, -22.7, -22.5]}], "localised_orbitals": [{"eV": 0.47, "spin": "up", "filling": 1.0, "share_on_the_near_atoms": 0.74, "largest_shares": {"H231": 0.31, "O94": 0.1, "O78": 0.09, "O90": 0.08}}, {"eV": 3.24, "spin": "down", "filling": 0.0, "share_on_the_near_atoms": 0.62, "largest_shares": {"H231": 0.28, "O94": 0.05, "O78": 0.04}}], "included_correction_for_periodic_images_eV": 0.0, "near_atoms_angstrom": {"H231": [0.0, 0.0, 0.0], "O90": [-0.05, -2.2, 0.01], "O94": [2.22, 0.22, -0.15], "O78": [-0.11, -0.25, 2.23], "In15": [1.25, 1.31, 1.44], "In3": [-1.16, 1.5, -1.33], "In13": [-1.65, -1.24, 1.14], "In1": [1.33, -1.23, -1.53], "O107": [-2.39, 0.13, -0.4], "O95": [0.27, 2.47, -0.1], "O220": [-0.08, 0.09, -2.51], "O61": [-0.22, 2.51, 2.6], "O75": [-2.89, 0.22, 2.28], "O64": [2.66, 0.12, 2.63], "In11": [3.44, -1.25, 1.06], "In2": [-1.26, -3.34, -1.38], "O89": [-2.53, 2.87, -0.3]}}, "change of HSE06's formation energy in a cell of twice the area, eV": 0.0}, {"charge": "−1", "formation_energy_eV": {"HSE06": 4.09, "HISS": 4.65, "r²SCAN": 3.26}, "in_HSE06": {"net_spin_moment_mu_B": 0, "atoms": [{"atom": "H231", "bonds_angstrom": {"Al152": 1.791, "In3": 1.819}, "bond_angles_degrees": [113.8], "iao_charge": -0.23}, {"atom": "Al125", "bonds_angstrom": {"O201": 1.778, "O223": 1.794, "O200": 1.803, "O184": 1.803}, "bond_angles_degrees": [96.6, 98.2, 101.6, 105.4, 119.7, 137.4], "iao_charge": 1.37, "iao_charge_in_the_clean_stack": 1.33}, {"atom": "O215", "bonds_angstrom": {"Al134": 1.925, "Al141": 1.962, "Al153": 1.993, "Al163": 2.015}, "bond_angles_degrees": [89.5, 90.9, 92.9, 94.3, 109.0, 159.6], "iao_charge": -0.87, "iao_charge_in_the_clean_stack": -0.88}, {"atom": "Al133", "bonds_angstrom": {"O180": 1.752, "O210": 1.753, "O196": 1.788, "O221": 1.796}, "bond_angles_degrees": [85.9, 102.2, 113.1, 113.2, 118.6, 118.8], "iao_charge": 1.36, "iao_charge_in_the_clean_stack": 1.32}, {"atom": "O165", "bonds_angstrom": {"Al155": 1.765, "Al150": 1.805, "Al148": 1.867}, "bond_angles_degrees": [94.9, 123.9, 140.9], "iao_charge": -0.9, "iao_charge_in_the_clean_stack": -0.86}, {"atom": "O217", "bonds_angstrom": {"Al129": 1.668, "Al161": 1.706}, "bond_angles_degrees": [156.9], "iao_charge": -0.95, "iao_charge_in_the_clean_stack": -0.9}, {"atom": "Al149", "bonds_angstrom": {"O192": 1.792, "O186": 1.804, "O167": 1.816, "O187": 1.822}, "bond_angles_degrees": [90.0, 101.1, 107.7, 114.9, 116.3, 125.7], "iao_charge": 1.31, "iao_charge_in_the_clean_stack": 1.32}, {"atom": "O212", "bonds_angstrom": {"Al150": 1.78, "Al139": 1.836, "Al152": 1.926}, "bond_angles_degrees": [114.1, 118.7, 121.9], "iao_charge": -0.89, "iao_charge_in_the_clean_stack": -0.89}], "new_bonds_angstrom": {"In3–H231": 1.82, "Al124–O222": 1.97, "Al126–O179": 2.2, "Al132–O175": 1.98, "Al137–O220": 2.0, "Al150–O212": 1.78, "Al152–O187": 2.1, "Al152–H231": 1.79, "Al153–O215": 1.99}, "broken_bonds_angstrom": {"Al125–O215": 2.67, "Al133–O165": 3.14, "Al133–O217": 2.83, "Al149–O212": 2.91, "Al150–O196": 3.8, "Al150–O210": 2.99, "Al150–O222": 3.02}, "largest_move_of_a_host_atom_angstrom": {"within 5 Å": 1.35, "beyond": 0.65}, "localised_orbitals": [{"eV": 0.8, "spin": "both", "filling": 1.0, "share_on_the_near_atoms": 0.81, "largest_shares": {"H231": 0.31, "O220": 0.11, "O212": 0.08, "O109": 0.07}}], "included_correction_for_periodic_images_eV": -0.03, "near_atoms_angstrom": {"O90": [-0.02, -2.14, -0.01], "O78": [-0.09, -0.23, 2.22], "O94": [2.23, 0.2, -0.12], "In15": [1.26, 1.3, 1.43], "O107": [-2.31, 0.14, -0.29], "In13": [-1.61, -1.25, 1.15], "In3": [-1.17, 1.51, -1.37], "In1": [1.35, -1.2, -1.55], "O95": [0.26, 2.43, -0.09], "O220": [0.2, 0.28, -2.6], "O61": [-0.21, 2.52, 2.61], "H231": [-2.16, 0.93, -2.77], "O75": [-2.89, 0.22, 2.33], "O64": [2.68, 0.11, 2.63], "In2": [-1.25, -3.28, -1.42], "In11": [3.47, -1.24, 1.02], "O89": [-2.53, 2.92, -0.28], "Al152": [-1.34, -0.31, -3.78], "O192": [-0.42, 3.0, -2.81], "O187": [-0.58, 1.38, -4.78], "Al149": [-1.53, 2.82, -4.2], "O212": [-2.83, 0.29, -4.85], "O167": [-3.31, 2.83, -3.83], "Al139": [-4.29, 1.1, -4.1], "O186": [-1.25, 3.98, -5.56], "Al150": [-2.53, 0.73, -6.55], "O165": [-2.03, 2.27, -7.34], "Al155": [-2.59, 3.87, -6.83], "Al141": [-0.17, -1.28, -8.28], "O200": [2.57, -3.43, -7.26], "Al163": [2.57, -1.72, -7.86], "O223": [1.39, 4.31, -7.35], "Al148": [-0.8, 1.47, -8.49], "O215": [1.27, -2.06, -9.37], "Al125": [1.81, -4.52, -8.48], "O210": [-2.35, 0.85, -9.53], "O221": [-4.12, 3.26, -8.9], "O201": [0.39, -4.5, -9.55], "O196": [5.06, 1.06, -9.34], "Al153": [1.33, -0.53, -10.64], "Al133": [-3.66, 1.92, -10.0], "Al134": [0.03, -3.0, -10.5], "O184": [3.23, -4.7, -9.58], "Al161": [-0.59, 4.47, -10.58], "O217": [-2.29, 4.34, -10.48], "Al129": [-3.83, 4.68, -9.93], "O180": [-3.75, 2.18, -11.73]}}, "change of HSE06's formation energy in a cell of twice the area, eV": 0.27, "higher_forms_without_the_electronic_search": {"r²SCAN": [{"eV_higher": 0.25, "net_spin_moment_mu_B": 0, "new_bonds_angstrom": {"In3–H231": 1.8, "Al124–O222": 1.95, "Al132–O175": 2.02, "Al137–O220": 1.99, "Al149–O185": 1.85, "Al150–O212": 1.78, "Al152–O187": 1.83, "Al152–H231": 1.74, "Al153–O215": 1.99}, "broken_bonds_angstrom": {"In7–O185": 2.59, "Al125–O215": 2.64, "Al133–O165": 3.2, "Al133–O217": 2.77, "Al149–O187": 3.19, "Al149–O212": 3.85, "Al150–O196": 3.9, "Al150–O210": 3.06, "Al150–O222": 3.22, "Al152–O211": 2.58}}, {"eV_higher": 0.68, "net_spin_moment_mu_B": 0, "new_bonds_angstrom": {"In3–H231": 1.9, "In7–H231": 1.81}, "broken_bonds_angstrom": {"In7–O167": 2.97}}, {"eV_higher": 0.76, "net_spin_moment_mu_B": 0, "new_bonds_angstrom": {"In3–H231": 1.9, "In15–H231": 2.09}}]}}], "agreement_of_the_functionals": {"formation_energies_of_one_sign": "3 of 3"}, "run_times": ["r²SCAN relaxation in our DFT code, 30 runs (230 to 231 atoms): 72 to 1,107 s each on 16 vCPUs (AMD EPYC, AMD EPYC 9755, Intel Xeon, Intel Xeon Platinum 8488C).", "search of the defect's forms with the learned potential PET-MAD, 2 runs (231 atoms): 236 to 258 s each on 16 vCPUs (AMD EPYC, Intel Xeon).", "r²SCAN single point with a search for lower states in our DFT code (230 atoms): 100 s on 16 vCPUs (AMD EPYC).", "r²SCAN rough single points on the proposed forms in our DFT code, 8 runs (231 atoms): 18 to 145 s each on 16 vCPUs (AMD EPYC, Intel Xeon).", "relaxations with a learned potential, and not DFT, 6 runs (231 atoms): 7 to 16 s each on one shared H100.", "r²SCAN single point with a search for lower states in our DFT code, 3 runs (231 atoms): 11 to 12 s each on one H100.", "HSE06 relaxation in our DFT code, 4 runs (230 to 231 atoms): 186 to 952 s each on 16 vCPUs (AMD EPYC, Intel Xeon).", "HSE06 single point with a search for lower states in our DFT code, 7 runs (230 to 231 atoms): 371 to 6,889 s each on 32 vCPUs (AMD EPYC, Intel Xeon).", "HISS single point with a search for lower states in our DFT code, 4 runs (230 to 231 atoms): 462 to 1,606 s each on 32 vCPUs (AMD EPYC, Intel Xeon).", "TASK single point with a search for lower states in our DFT code, 4 runs (230 to 231 atoms): 94 to 217 s each on 16 vCPUs (AMD EPYC, Intel Xeon).", "HSE06 relaxation in our DFT code (460 atoms): 26 s on one H200.", "HSE06 relaxation in our DFT code, 3 runs (461 atoms): 36 to 53 s each on one H100."]}